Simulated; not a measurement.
{"defect": "C in place of Ga", "passivant": "H", "place": "0.5 Å into the GaN from interface 1, the Ga face, (0001), of GaN under Si₃N₄", "stack": "Si₃N₄ on the polar faces of GaN", "series": ["H beside C on the Ga site of GaN in a stack of Si₃N₄ on the polar faces of GaN, by its depth at interface 1, the Ga face, (0001), of GaN under Si₃N₄"], "model": "The clean cell has 292 atoms and is 11.5 × 11.5 Å in the plane. It repeats 12 Å of GaN and 11 Å of amorphous Si₃N₄, with no vacuum. In the plane the GaN has r²SCAN's lattice constant (a = 3.184 Å). The film is one small network of about 3.0 g/cm³, which stands in for the glass. 10% of its atoms are H, which its band edges and permittivity leave out. Interface 1 has 13 Ga–N bonds to the film. Interface 2 has seven N–Si bonds to the film, with three threefold N atoms left unbonded to it. Both faces' bonding was chosen by counting electrons, to fill every bond and to offset the crystal's polarisation. In r²SCAN the highest filled level, which lies mostly on N in the film, is 0.4 eV over the channel's valence edge. The cell has one twofold N atom, five fourfold N atoms and one fivefold Si atom. The cell is one of 48 networks that were annealed by switching bonds under a model of springs, with 21 H atoms on chosen sorts of site. The learned potential PET-MAD relaxed the lowest, and r²SCAN chose among eight for a low energy, a clean gap, a small field in the channel and a usual density. The cell was aged until 47 anneals and pushes with PET-MAD proposed nothing that r²SCAN put 0.01 eV lower. r²SCAN then relaxed its atoms and its period. A real interface has many local structures, and this is only one.", "method": "Plane-wave PAW DFT in our DFT code, with waves that fade out about a cutoff of 510 eV and end at 561, the one k-point (¼, ¼, ¼) and 0.01 eV of Gaussian smearing. The meta-GGA r²SCAN and the screened hybrid HSE06 each relaxed all the atoms, at a fixed lattice. The learned potential PET-MAD, which knows no charge, relaxed 54 starts of the bare defect and 84 with the passivant, and proposed their forms. Rough neutral single points, and then the relaxed states' orbitals, suggested which charges could be stable with the Fermi level between about 0.0 and 4.8 eV on HSE06's scale below. No charge past ±4 was tried, nor past ±2 in a cell that differs from the clean one only by an O atom or an added H. r²SCAN relaxed the likeliest forms, and any that were built by rule, with the charge +3, +2, +1, 0, −1, −2 or −3 when bare and +4, +3, +2, +1, 0, −1 or −2 with the passivant. In each charge that the bare defect or the passivated one held, it also relaxed any new form among the lowest two that another learned potential found from those forms and 32 or more distortions. For the bare and the passivated defect that search had two rounds, whose starts and forms are counted together, repeats included. The second had more and other distortions, and handed up to twice as many forms to r²SCAN. Since the first binding energies suggested that the two cells had settled differently, each was then also started from the other's stable states, with the passivant taken out or put in as ions. HSE06 relaxed the lowest of them, and further starts. Each charge's lowest state was then solved again with a free spin and a search for lower electronic states. A charge counts only if it stays at the defect, and its periodic images are removed by this study's own solution of Komsa and Pasquarello's model for layered dielectrics. The single points are only of the charges that HSE06 holds. So small a cell can't show a shallow level. A layer's band edges are calculated apart, in the same functional on a k-mesh, and lined up by the potential at its inner atoms. They are the bulk material's, and lack a thin layer's confinement, though a monolayer's are those of the lone sheet. A crystal's have r²SCAN's shift from spin–orbit coupling, which nothing else has, and a glass's lie in the tails of its bands. No energy has vibrations or temperature.", "known_errors": "Against 10 measured activation energies of H₂'s reaction with dangling bonds and of the H's loss, with zero-point terms, HSE06 was 0.35 eV off on average (16% of their size). That missed our marks, but beat predicting no change between like cases. The others' mean misses were: HISS 0.36 eV (17%), r²SCAN 0.39 eV (18%). At the Si and Ge of a channel, its barriers counted from H₂ in the gas were on average 0.33 eV too low (21%), and its energies to free an H atom 0.48 eV too high (18%). Some of the measured barriers count from H₂ dissolved in the oxide, which could move that first error by 0.1 eV (6%) either way. Those are all in Si, SiGe, SiC or SiO₂, and no other material's, passivant's or step's energy was checked. r²SCAN's anharmonic X–H stretches were on average 2.6% from 12 measured ones, some of them on free surfaces. That failed our check, as it did no better between like cases than predicting no change. Against 10 measured levels of dangling bonds at Si and SiC under SiO₂, HSE06 was 0.58 eV off on average (28% of the gap). That failed our check, as it did no better between like cases than predicting no change. On Si its +1/0 levels were on average 0.31 eV too low (28%), and its 0/−1 levels 0.13 eV too high (12%). On SiC those of a C adatom over a second-layer C, which may not be the measured centre, were 2.01 eV too high (62%). On the hollow site, which was tried afterwards, its +1/0 level was 0.43 eV too low (13%), and its 0/−1 level 0.92 eV too high (28%). Against 46 measured levels of main-group defects in bulk crystals, placed in the middle of such stacks' channels, HSE06 gave a value for 43, and was 0.13 eV off on average (7% of the gap). That missed our marks, but beat predicting no change between like cases. Against 24 measured levels of transition metals placed likewise, HSE06 was 0.18 eV off on average (13% of the gap). That passed our check. Against 9 measured levels in insulators, which are less surely assigned, HSE06 gave a value for 7, and was 0.54 eV off on average (8% of the insulator's calculated gap), mostly too low. That missed our marks, but beat predicting no change between like cases. Against 36 measured valence offsets at insulators, HSE06 was 0.73 eV off on average (36% of their size), mostly too low. That missed our marks, but beat predicting no change between like cases. HSE06's isotropic hyperfine couplings were a median of 22% from 9 measured ones. That missed our marks, but beat predicting no change between like cases. This stack's HSE06 barrier for holes from amorphous Si₃N₄ into GaN, at its (0001) face, is 0.10 eV (23%) over the median of 4 laboratories' measurements, which span 1.6 eV. This stack's HSE06 barrier for holes from GaN into amorphous Si₃N₄, at its (000-1) face, is 0.51 eV (11% of the latter layer's calculated gap) under the median of 2 laboratories' measurements. At the nitride's K centre (a dangling bond on Si with three N behind it), HSE06 had the neutral's spin on that Si, as measured, at 6 of 6 sites, and the measured negative U at 2 of 6 sites (with no value at 1). The mean of its two levels was 1.22 eV too low (27% of the gap). This is no independent check. A 4×4 k-mesh moved r²SCAN's formation energies of seven defects by up to 0.03 eV (about 1%) in a stack on Si that is 12 Å wide, and a Si vacancy's by 0.18 eV (about 5%) in one of 11 Å. The search for forms had one round unless the method says two, and it can miss a lower one, above all in a glass. After one round, a harder search put some charge over 0.1 eV lower in r²SCAN in 18 of 70 random defects, by 0.55 eV on average (19% of those formation energies) and up to 1.3. After two, a third round did so in 8 of 50 others, by 0.47 eV on average (23% of those formation energies) and up to 1.0. A state with fewer than two unpaired electrons had our DFT code's light search for lower electronic states, and its standard one lowered none of 180 such states. In 139 defects, VASP's r²SCAN levels on the same structures differed by 0.02 eV on average (0.8% of the first layer's HSE06 gap). In 73 cases drawn at random, a wider search from another seed found a passivated form over 0.1 eV lower in r²SCAN for 21, by up to 3.44 eV (74% of its binding energy). In 69 cases, VASP's r²SCAN binding energy on the same structures differed by 0.03 eV on average (0.5%).", "notes": ["The lone interstitial: In HSE06's charge +1 it brings the new bonds N5–Ga50 and N65–H293.", "In HSE06 the valence band of amorphous Si₃N₄ reaches into the gap of GaN, to 0.53 eV, so a level or a Fermi level under that lies in that band.", "At a level outside the gap of GaN, one of the two charges would in time give its carrier to those bands. It stays at the defect here, since this thin cell's gap is wider or its own atoms hold it.", "Bare: In HSE06 these atoms have left their sites in the clean stack, by up to 2.1 Å: in charge −1, −2 and −3, C293. The energies and levels of such a charge include that rearrangement.", "Bare: In charge +1 the atoms ended in different forms in HSE06 and r²SCAN, so part of their difference is one of structure.", "With the passivant: In HSE06 these atoms have left their sites in the clean stack, by up to 2.1 Å: in charge +1, 0, −1 and −2, C293. The energies and levels of such a charge include that rearrangement."], "conventions": "Edges, levels and orbitals count from each functional's own valence edge of GaN, where that layer comes nearest to the bare defect, though a lone interstitial inside that layer counts from the edge at its own place. A built-in field makes that edge vary with depth, which moves any energy that changes the charge. A binding energy is what it takes to remove the passivant, and a reaction energy is negative where passivation gives energy off. An energy at an edge or at mid-gap has the Fermi level there in GaN, and each defect in its lowest held charge. Atoms keep their numbers in the clean stack, added ones follow those, and z runs across the layers. Each near atom is at its periodic image nearest the defect, so a bond may cross the cell's edge. An IAO charge is an atom's charge in our DFT code's intrinsic atomic orbitals.", "band_edges_eV": {"HSE06": {"GaN": {"valence": 0.0, "conduction": 3.21}, "amorphous Si₃N₄": {"valence": 0.53, "conduction": 4.98}}, "HISS": {"GaN": {"valence": 0.0, "conduction": 4.06}, "amorphous Si₃N₄": {"valence": 0.43, "conduction": 5.71}}, "TASK": {"GaN": {"valence": 0.0, "conduction": 3.11}, "amorphous Si₃N₄": {"valence": 0.61, "conduction": 5.12}}, "r²SCAN": {"GaN": {"valence": 0.0, "conduction": 2.36}, "amorphous Si₃N₄": {"valence": 0.59, "conduction": 4.15}}, "G₀W₀ from HSE06, in the bulk crystal, on HSE06's scale, with no like correction to the defect's levels": {"known_error": "G₀W₀'s edges aren't shown to be better than the hybrids'. It has no vertex terms or vibrations, its gap of Si is 1.41 eV, or 26% over the 1.12 measured at room temperature, and a start from r²SCAN made seven crystals' gaps 6 to 15% narrower.", "GaN": {"valence": -0.8, "conduction": 3.11}}}, "binding_energy_eV": {"against a free H atom": {"with both in charge +1": {"HSE06": 2.65, "HISS": 3.19, "r²SCAN": 2.74}, "with both in charge 0": {"HSE06": 3.74, "HISS": 3.9, "r²SCAN": 3.77}, "with both in charge −1": {"HSE06": 2.91, "HISS": 3.15, "r²SCAN": 3.02}, "with both in charge −2": {"HSE06": 3.47, "HISS": 3.51, "r²SCAN": 3.45}, "at the valence edge": {"HSE06": 5.03, "HISS": 5.64, "r²SCAN": 4.45}, "at mid-gap": {"HSE06": 3.42, "HISS": 3.61, "r²SCAN": 3.26}, "at the conduction edge": {"HSE06": 3.19, "HISS": 3.19, "r²SCAN": 3.45}}, "against interstitial H, as found at one place 4.9 Å into the GaN": {"at the valence edge, where HSE06 gives that the charge +1": {"HSE06": 1.31, "r²SCAN": 1.31}, "at mid-gap, where HSE06 gives that the charge +1": {"HSE06": 1.31, "r²SCAN": 1.31}, "at the conduction edge, where HSE06 gives that the charge +1": {"HSE06": 2.69, "r²SCAN": 2.67}}}, "reaction_energy_at_mid-gap_eV": {"exchanging atoms with H₂ molecules": {"HSE06": -1.16, "HISS": -1.35, "r²SCAN": -0.93}}, "effect on the gap of GaN": {"bare, it has a deep level in the gap; with the passivant, it has a deep level in the gap": ["HSE06", "HISS", "TASK", "r²SCAN"]}, "lowest_held_charges_as_the_Fermi_level_rises_through_that_gap": {"bare": {"HSE06": ["+1", "−1"], "HISS": ["+1", "−1"], "TASK": ["+1", "−1"], "r²SCAN": ["+1", "−1"]}, "passivated": {"HSE06": ["+2", "0"], "HISS": ["+2", "+1", "0", "−1", "−2"], "TASK": ["+2", "0", "−1"], "r²SCAN": ["+2", "0"]}}, "charge_transition_levels_eV": {"bare": {"+1/0, which are never the lowest together in HSE06": {"HSE06": 3.28, "HISS": 3.49, "TASK": 2.75, "r²SCAN": 2.63}, "+1/−1": {"HSE06": 2.97, "HISS": 3.27, "TASK": 2.34, "r²SCAN": 2.33}, "0/−1, which are never the lowest together in HSE06": {"HSE06": 2.67, "HISS": 3.04, "TASK": 1.93, "r²SCAN": 2.04}, "−1/−2, which are never the lowest together in HSE06": {"HSE06": 4.07, "HISS": 4.37, "TASK": 3.45, "r²SCAN": 3.36}, "−1/−3": {"HSE06": 4.02, "HISS": 4.44, "TASK": 3.57, "r²SCAN": 3.37}, "−2/−3, which are never the lowest together in HSE06": {"HSE06": 3.97, "HISS": 4.51, "TASK": 3.69, "r²SCAN": 3.38}}, "passivated": {"+2/+1, which are never the lowest together in HSE06": {"HSE06": 2.38, "HISS": 2.45, "TASK": 1.7, "r²SCAN": 1.71}, "+2/0": {"HSE06": 2.28, "HISS": 2.61, "TASK": 1.69, "r²SCAN": 1.65}, "+1/0, which are never the lowest together in HSE06": {"HSE06": 2.18, "HISS": 2.78, "TASK": 1.69, "r²SCAN": 1.59}, "0/−1": {"HSE06": 3.5, "HISS": 3.79, "TASK": 2.84, "r²SCAN": 2.79}, "−1/−2": {"HSE06": 3.51, "HISS": 4.02, "TASK": 3.22, "r²SCAN": 2.93}}}, "agreement_of_the_functionals": {"spread_of_the_binding_energy_at_mid-gap": "0.35 eV, or 10% of HSE06's binding energy", "all_give_the_reaction_with_the_elements_one_sign": true}, "bare_at_mid-gap_in_HSE06": [{"charge": "+1", "net_spin_moment_mu_B": 0, "atoms": [{"atom": "C293", "bonds_angstrom": {"N253": 1.502, "N133": 1.557, "N123": 1.57, "N135": 1.591}, "bond_angles_degrees": [107.3, 109.0, 109.0, 109.4, 110.5, 111.7], "iao_charge": 0.45}], "new_bonds_angstrom": {"N123–C293": 1.57, "N133–C293": 1.56, "N135–C293": 1.59, "N253–C293": 1.5}, "largest_move_of_a_host_atom_angstrom": {"within 5 Å": 0.42, "beyond": 0.08}, "included_correction_for_periodic_images_eV": 0.12}], "passivated_in_HSE06": [{"charge": "+2", "net_spin_moment_mu_B": 0, "atoms": [{"atom": "C293", "bonds_angstrom": {"N253": 1.376, "N133": 1.399, "N123": 1.405}, "bond_angles_degrees": [117.9, 119.8, 122.0], "iao_charge": 0.42}, {"atom": "H294", "bonds_angstrom": {"N135": 1.009}, "iao_charge": 0.28}], "new_bonds_angstrom": {"N123–C293": 1.4, "N133–C293": 1.4, "N135–H294": 1.01, "N253–C293": 1.38}, "largest_move_of_a_host_atom_angstrom": {"within 5 Å": 0.53, "beyond": 0.07}, "localised_orbitals": [{"eV": 2.98, "spin": "both", "filling": 0.0, "share_on_the_near_atoms": 0.77, "largest_shares": {"C293": 0.29, "N253": 0.11, "N123": 0.06, "N133": 0.06}}], "included_correction_for_periodic_images_eV": 0.45, "near_atoms_angstrom": {"H294": [0.45, 0.84, -0.05], "C293": [-0.01, -1.0, 0.01], "N253": [0.02, -0.71, 1.36], "N133": [-1.24, -0.92, -0.65], "N135": [0.7, 1.73, -0.46], "N123": [1.15, -1.49, -0.62], "Ga147": [-2.86, 0.38, -0.12], "Si198": [-1.59, -0.89, 2.25], "Ga150": [-0.8, 2.88, 0.08], "Ga120": [0.64, 1.5, -2.54], "Si211": [1.39, -1.5, 2.36], "Ga118": [-1.51, -0.88, -2.69], "Ga142": [2.58, 1.97, 0.2], "N104": [0.2, -0.27, -3.27], "Ga141": [3.19, -1.11, -0.01], "Ga146": [-2.09, -2.72, -0.07], "N243": [-1.87, -2.53, 1.82], "N276": [2.96, -1.1, 1.88], "N240": [3.14, 1.58, 2.12]}}, {"charge": "+1", "net_spin_moment_mu_B": 1, "atoms": [{"atom": "C293", "bonds_angstrom": {"N135": 1.276, "N253": 1.295}, "bond_angles_degrees": [147.5], "iao_charge": 0.25}, {"atom": "H294", "bonds_angstrom": {"N123": 1.023}, "iao_charge": 0.31}, {"atom": "Ga120", "bonds_angstrom": {"N104": 1.864, "N97": 1.872, "N105": 1.872}, "bond_angles_degrees": [117.3, 117.8, 118.8], "iao_charge": 0.93, "iao_charge_in_the_clean_stack": 0.85}, {"atom": "N135", "bonds_angstrom": {"C293": 1.276, "Ga150": 1.996, "Ga142": 2.001}, "bond_angles_degrees": [97.6, 126.6, 130.8], "iao_charge": -0.56, "iao_charge_in_the_clean_stack": -0.83}], "new_bonds_angstrom": {"N123–H294": 1.02, "N135–C293": 1.28, "N253–C293": 1.3}, "broken_bonds_angstrom": {"Ga120–N135": 3.43}, "largest_move_of_a_host_atom_angstrom": {"within 5 Å": 0.91, "beyond": 0.08}, "hirshfeld_spins": {"C293": 0.49, "N135": 0.12, "N253": 0.09}, "hyperfine_couplings_MHz": [{"atom": "C293", "isotope": "C-13", "isotropic": 333.1, "principal_values": [271.5, 280.3, 447.5]}, {"atom": "Ga142", "isotope": "Ga-69", "isotropic": 370.9, "principal_values": [348.9, 349.4, 414.4]}, {"atom": "Si211", "isotope": "Si-29", "isotropic": -91.1, "principal_values": [-106.7, -83.4, -83.3]}, {"atom": "Ga150", "isotope": "Ga-69", "isotropic": 76.8, "principal_values": [69.5, 71.6, 89.3]}], "localised_orbitals": [{"eV": 0.66, "spin": "up", "filling": 1.0, "share_on_the_near_atoms": 0.82, "largest_shares": {"C293": 0.36, "N135": 0.15, "N253": 0.09, "N133": 0.07}}, {"eV": 3.44, "spin": "down", "filling": 0.0, "share_on_the_near_atoms": 0.79, "largest_shares": {"C293": 0.39, "N135": 0.1, "Ga142": 0.07, "N253": 0.07}}], "included_correction_for_periodic_images_eV": 0.09}, {"charge": "0", "net_spin_moment_mu_B": 0, "atoms": [{"atom": "C293", "bonds_angstrom": {"N135": 1.346, "N253": 1.382, "Ga142": 2.064}, "bond_angles_degrees": [102.3, 124.7, 131.7], "iao_charge": 0.14}, {"atom": "H294", "bonds_angstrom": {"N133": 1.019}, "iao_charge": 0.31}, {"atom": "N135", "bonds_angstrom": {"C293": 1.346, "Ga150": 1.924, "Ga120": 2.15}, "bond_angles_degrees": [109.1, 119.0, 126.4], "iao_charge": -0.64, "iao_charge_in_the_clean_stack": -0.83}, {"atom": "Ga142", "bonds_angstrom": {"N126": 1.927, "N240": 1.993, "N121": 2.047, "C293": 2.064}, "bond_angles_degrees": [103.5, 104.2, 105.9, 108.2, 113.4, 120.8], "iao_charge": 0.79, "iao_charge_in_the_clean_stack": 0.89}], "new_bonds_angstrom": {"N133–H294": 1.02, "N135–C293": 1.35, "Ga142–C293": 2.06, "N253–C293": 1.38}, "broken_bonds_angstrom": {"N135–Ga142": 2.69}, "largest_move_of_a_host_atom_angstrom": {"within 5 Å": 0.64, "beyond": 0.12}, "localised_orbitals": [{"eV": 0.71, "spin": "both", "filling": 1.0, "share_on_the_near_atoms": 0.81, "largest_shares": {"N135": 0.28, "N123": 0.16, "C293": 0.15, "Ga142": 0.05}}, {"eV": 4.29, "spin": "both", "filling": 0.0, "share_on_the_near_atoms": 0.73, "largest_shares": {"C293": 0.33, "N253": 0.1, "N135": 0.08, "Ga142": 0.05}}], "included_correction_for_periodic_images_eV": -0.01}, {"charge": "−1", "net_spin_moment_mu_B": 1, "atoms": [{"atom": "C293", "bonds_angstrom": {"N135": 1.219, "Ga150": 2.016, "Ga142": 2.033}, "bond_angles_degrees": [104.1, 105.3, 135.5], "iao_charge": -0.15}, {"atom": "H294", "bonds_angstrom": {"N123": 1.027}, "iao_charge": 0.33}, {"atom": "N135", "bonds_angstrom": {"C293": 1.219, "Ga120": 1.887}, "bond_angles_degrees": [148.7], "iao_charge": -0.31, "iao_charge_in_the_clean_stack": -0.83}, {"atom": "Ga142", "bonds_angstrom": {"N126": 1.948, "N240": 1.971, "N121": 1.994, "C293": 2.033}, "bond_angles_degrees": [96.6, 103.2, 106.3, 112.3, 115.2, 123.3], "iao_charge": 0.83, "iao_charge_in_the_clean_stack": 0.89}, {"atom": "Ga150", "bonds_angstrom": {"N134": 1.934, "N129": 1.941, "C293": 2.016, "N155": 2.041}, "bond_angles_degrees": [101.5, 109.6, 110.6, 110.7, 110.8, 113.3], "iao_charge": 0.83, "iao_charge_in_the_clean_stack": 0.89}], "new_bonds_angstrom": {"N123–H294": 1.03, "N135–C293": 1.22, "Ga142–C293": 2.03, "Ga150–C293": 2.02}, "broken_bonds_angstrom": {"N135–Ga142": 2.61, "N135–Ga150": 2.62}, "largest_move_of_a_host_atom_angstrom": {"within 5 Å": 0.58, "beyond": 0.09}, "hirshfeld_spins": {"N135": 0.45, "C293": 0.14, "Ga150": 0.1, "Ga142": 0.1}, "hyperfine_couplings_MHz": [{"atom": "Ga150", "isotope": "Ga-69", "isotropic": 895.4, "principal_values": [857.6, 858.9, 969.7]}, {"atom": "Ga142", "isotope": "Ga-69", "isotropic": 775.6, "principal_values": [741.0, 741.7, 844.1]}, {"atom": "N135", "isotope": "N-14", "isotropic": 20.7, "principal_values": [-8.1, -4.2, 74.4]}, {"atom": "C293", "isotope": "C-13", "isotropic": -45.1, "principal_values": [-66.9, -54.6, -13.7]}], "localised_orbitals": [{"eV": 1.24, "spin": "up", "filling": 1.0, "share_on_the_near_atoms": 0.74, "largest_shares": {"N253": 0.48, "N133": 0.18}}, {"eV": 1.24, "spin": "down", "filling": 1.0, "share_on_the_near_atoms": 0.74, "largest_shares": {"N253": 0.46, "N133": 0.2}}, {"eV": 1.68, "spin": "up", "filling": 1.0, "share_on_the_near_atoms": 0.83, "largest_shares": {"N135": 0.32, "C293": 0.22, "Ga150": 0.09, "Ga142": 0.09}}, {"eV": 3.91, "spin": "down", "filling": 0.0, "share_on_the_near_atoms": 0.81, "largest_shares": {"N135": 0.38, "C293": 0.15, "Ga150": 0.1, "Ga142": 0.09}}, {"eV": 5.19, "spin": "up", "filling": 0.0, "share_on_the_near_atoms": 0.52, "largest_shares": {"C293": 0.24, "N135": 0.12}}, {"eV": 5.34, "spin": "down", "filling": 0.0, "share_on_the_near_atoms": 0.56, "largest_shares": {"C293": 0.24, "N135": 0.13, "Ga120": 0.04}}], "included_correction_for_periodic_images_eV": 0.11}, {"charge": "−2", "net_spin_moment_mu_B": 0, "atoms": [{"atom": "C293", "bonds_angstrom": {"N135": 1.26, "Ga142": 1.945, "Ga150": 1.963}, "bond_angles_degrees": [97.8, 113.1, 136.5], "iao_charge": -0.22}, {"atom": "H294", "bonds_angstrom": {"N123": 1.028}, "iao_charge": 0.33}, {"atom": "N135", "bonds_angstrom": {"C293": 1.26, "Ga120": 1.81}, "bond_angles_degrees": [142.6], "iao_charge": -0.52, "iao_charge_in_the_clean_stack": -0.83}, {"atom": "Ga142", "bonds_angstrom": {"C293": 1.945, "N126": 1.971, "N240": 2.018, "N121": 2.055}, "bond_angles_degrees": [96.4, 101.2, 103.5, 112.9, 121.0, 121.1], "iao_charge": 0.78, "iao_charge_in_the_clean_stack": 0.89}, {"atom": "Ga150", "bonds_angstrom": {"N134": 1.957, "C293": 1.963, "N129": 1.976, "N155": 2.117}, "bond_angles_degrees": [103.1, 107.6, 107.7, 107.7, 113.1, 117.2], "iao_charge": 0.76, "iao_charge_in_the_clean_stack": 0.89}], "new_bonds_angstrom": {"N123–H294": 1.03, "N135–C293": 1.26, "Ga142–C293": 1.95, "Ga150–C293": 1.96}, "broken_bonds_angstrom": {"N135–Ga142": 2.46, "N135–Ga150": 2.72}, "largest_move_of_a_host_atom_angstrom": {"within 5 Å": 0.69, "beyond": 0.09}, "localised_orbitals": [{"eV": 1.59, "spin": "both", "filling": 1.0, "share_on_the_near_atoms": 0.75, "largest_shares": {"N253": 0.46, "N133": 0.21}}, {"eV": 3.09, "spin": "both", "filling": 1.0, "share_on_the_near_atoms": 0.84, "largest_shares": {"N135": 0.38, "C293": 0.17, "Ga150": 0.09, "Ga142": 0.09}}], "included_correction_for_periodic_images_eV": 0.45}], "hydrogen's_vibrations_in_r²SCAN": {"charge": "+2", "stretches_with_only_that_bond's_atoms_moving_per_cm": [{"bond": "N135–H294", "length_angstrom": 1.01, "with_H": {"harmonic": 3555, "anharmonic_fundamental": 3399}, "with_D": {"harmonic": 2598, "anharmonic_fundamental": 2514}}], "harmonic_modes_of_its_H_with_all_other_atoms_held_per_cm": [811, 917, 3452], "their_zero_point_energy_eV": {"H": 0.321, "D": 0.227}}, "higher_forms_with_the_passivant": {"charge +2": {"r²SCAN": [{"eV_higher": 0.3, "net_spin_moment_mu_B": 0, "new_bonds_angstrom": {"N123–H294": 1.02, "N135–C293": 1.21, "N253–C293": 1.24}, "broken_bonds_angstrom": {"Ga120–N135": 3.42}}, {"eV_higher": 0.38, "net_spin_moment_mu_B": 0, "new_bonds_angstrom": {"N123–H294": 1.01, "N133–C293": 1.42, "N135–C293": 1.41, "N253–C293": 1.4}}, {"eV_higher": 0.58, "net_spin_moment_mu_B": 0, "new_bonds_angstrom": {"N123–C293": 1.43, "N133–H294": 1.01, "N135–C293": 1.39, "N253–C293": 1.4}}, {"eV_higher": 0.61, "net_spin_moment_mu_B": 0, "new_bonds_angstrom": {"N123–C293": 1.43, "N133–C293": 1.42, "N253–C293": 1.4, "N276–H294": 1.05}}, {"eV_higher": 0.8, "net_spin_moment_mu_B": 0, "new_bonds_angstrom": {"N123–C293": 1.42, "N133–C293": 1.43, "N243–H294": 1.03, "N253–C293": 1.4}}, {"eV_higher": 1.37, "net_spin_moment_mu_B": 0, "new_bonds_angstrom": {"N123–C293": 1.42, "N133–C293": 1.43, "N238–H294": 1.02, "N253–C293": 1.39}}, {"eV_higher": 1.45, "net_spin_moment_mu_B": 0, "new_bonds_angstrom": {"N123–C293": 1.57, "N133–C293": 1.51, "N135–C293": 1.58, "N135–H294": 1.02, "N253–C293": 1.51}, "broken_bonds_angstrom": {"N135–Ga142": 3.14}}]}, "charge +1": {"HSE06": [{"eV_higher": 0.09, "net_spin_moment_mu_B": 1, "new_bonds_angstrom": {"N123–C293": 1.48, "N133–C293": 1.47, "N135–H294": 1.03, "N253–C293": 1.45}}], "r²SCAN": [{"eV_higher": 0.13, "net_spin_moment_mu_B": 1, "new_bonds_angstrom": {"N133–H294": 1.02, "N135–C293": 1.28, "N253–C293": 1.3}, "broken_bonds_angstrom": {"Ga120–N135": 3.32}}, {"eV_higher": 0.23, "net_spin_moment_mu_B": 1, "new_bonds_angstrom": {"N123–H294": 1.04, "N133–C293": 1.5, "N135–C293": 1.48, "N253–C293": 1.45}}]}, "charge 0": {"r²SCAN": [{"eV_higher": 0.07, "net_spin_moment_mu_B": 0, "new_bonds_angstrom": {"N123–H294": 1.02, "N135–C293": 1.34, "Ga150–C293": 2.07, "N253–C293": 1.4}, "broken_bonds_angstrom": {"N135–Ga150": 2.61}}, {"eV_higher": 0.18, "net_spin_moment_mu_B": 0, "new_bonds_angstrom": {"N123–H294": 1.02, "N135–C293": 1.34, "Ga142–C293": 2.04, "N253–C293": 1.4}, "broken_bonds_angstrom": {"N135–Ga142": 2.63}}, {"eV_higher": 0.22, "net_spin_moment_mu_B": 0, "new_bonds_angstrom": {"N133–C293": 1.58, "N135–C293": 1.55, "N253–C293": 1.5, "C293–H294": 1.09}}, {"eV_higher": 0.26, "net_spin_moment_mu_B": 0, "new_bonds_angstrom": {"N123–H294": 1.03, "N135–C293": 1.35, "Ga150–C293": 2.13, "N253–C293": 1.37}, "broken_bonds_angstrom": {"Ga120–N135": 3.0}}, {"eV_higher": 0.41, "net_spin_moment_mu_B": 0, "new_bonds_angstrom": {"N123–C293": 1.56, "N133–C293": 1.54, "N253–C293": 1.53, "C293–H294": 1.08}}, {"eV_higher": 1.2, "net_spin_moment_mu_B": 0, "new_bonds_angstrom": {"N135–C293": 1.34, "Ga142–C293": 2.04, "N253–C293": 1.4, "N276–H294": 1.05}, "broken_bonds_angstrom": {"N135–Ga142": 2.59}}, {"eV_higher": 1.82, "net_spin_moment_mu_B": 0, "new_bonds_angstrom": {"N135–C293": 1.35, "Ga142–C293": 2.02, "N240–H294": 1.03, "N253–C293": 1.39}, "broken_bonds_angstrom": {"N135–Ga142": 2.5}}]}, "charge −1": {"r²SCAN": [{"eV_higher": 0.25, "net_spin_moment_mu_B": 1, "new_bonds_angstrom": {"N123–H294": 1.03, "N135–C293": 1.42, "Ga150–C293": 1.97, "N253–C293": 1.49}, "broken_bonds_angstrom": {"N135–Ga150": 2.62}}, {"eV_higher": 0.36, "net_spin_moment_mu_B": 1, "new_bonds_angstrom": {"N133–H294": 1.02, "N135–C293": 1.41, "Ga150–C293": 1.96, "N253–C293": 1.49}, "broken_bonds_angstrom": {"N135–Ga150": 2.55}}]}, "charge −2": {"r²SCAN": [{"eV_higher": 0.03, "net_spin_moment_mu_B": 0, "new_bonds_angstrom": {"N133–H294": 1.03, "N135–C293": 1.26, "Ga142–C293": 1.95, "Ga150–C293": 1.96}, "broken_bonds_angstrom": {"N135–Ga142": 2.52, "N135–Ga150": 2.68}}, {"eV_higher": 1.98, "net_spin_moment_mu_B": 0, "new_bonds_angstrom": {"N135–C293": 1.27, "Ga142–C293": 1.92, "Ga150–C293": 1.94, "N240–H294": 1.02}, "broken_bonds_angstrom": {"N135–Ga150": 2.72, "Ga142–N240": 2.48}}]}}, "charges_tried_and_not_held_with_the_passivant": {"r²SCAN": {"+4": "a hole lay in the stack's own filled states, wholly or in part", "+3": "the charge or a change of bonds went elsewhere in the stack"}}, "run_times": ["r²SCAN relaxation in our DFT code, 19 runs (292 to 293 atoms): 60 to 903 s each on 16 vCPUs (AMD EPYC, Intel Xeon).", "search of the defect's forms with the learned potential PET-MAD, 6 runs (292 to 293 atoms): 430 to 954 s each on 16 vCPUs (AMD EPYC, Intel Xeon).", "r²SCAN single point with a search for lower states in our DFT code, 4 runs (292 to 293 atoms): 124 to 408 s each on 16 vCPUs (AMD EPYC, Intel Xeon).", "r²SCAN rough single points on the proposed forms in our DFT code, 19 runs (292 to 293 atoms): 82 to 339 s each on 16 vCPUs (AMD EPYC, AMD EPYC 9755, AMD EPYC 9R45, Intel Xeon, Intel Xeon 6975P-C).", "r²SCAN relaxation in our DFT code, 98 runs (292 to 293 atoms): 12 to 41 s each on one H100.", "relaxations with a learned potential, and not DFT, 20 runs (292 to 293 atoms): 7 to 22 s each on one shared H100.", "r²SCAN single point with a search for lower states in our DFT code, 12 runs (292 to 293 atoms): 12 to 26 s each on one H100.", "HSE06 relaxation in our DFT code (292 atoms): 520 s on 16 vCPUs (AMD EPYC).", "HSE06 single point with a search for lower states in our DFT code (292 atoms): 599 s on 32 vCPUs (AMD EPYC).", "HSE06 relaxation in our DFT code, 17 runs (292 to 293 atoms): 16 to 41 s each on one H100.", "HSE06 single point with a search for lower states in our DFT code, 13 runs (292 to 293 atoms): 38 to 46 s each on one H100.", "HISS single point with a search for lower states in our DFT code, 10 runs (292 to 293 atoms): 52 to 83 s each on one H100.", "HISS single point with a search for lower states in our DFT code (292 atoms): 620 s on 32 vCPUs (AMD EPYC).", "TASK single point with a search for lower states in our DFT code, 10 runs (292 to 293 atoms): 13 to 20 s each on one H100.", "TASK single point with a search for lower states in our DFT code (292 atoms): 135 s on 16 vCPUs (AMD EPYC).", "r²SCAN displacements of hydrogen in our DFT code (293 atoms): 825 s on 16 vCPUs (AMD EPYC 9755)."]}